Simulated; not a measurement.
{"formula": "FeGa2S4", "space_group": "P-3m1", "property": "refractive index and optical absorption", "method": {"name": "r²SCAN+rVV10 by independent particles, moved to HSE06's gap, without excitons, local fields, phonons or spin–orbit coupling", "program": "dft", "known_error": "We have no test on magnets, and in our tests on 54 other crystals with direct gaps over 1.2 eV, it missed the refractive index measured below the gap by 3% on average."}, "notes": ["HSE06 can open a false gap in a magnetic chalcogenide, pnictide or intermetallic compound of V, Cr, Fe, Co or Ni that is really a metal, or make a real gap far too wide: in one of our tests three times the measured one.", "The onsets share the error of HSE06's gap. In our tests on 44 magnetic insulators of 3d metals, HSE06 missed the measured gap, mostly an edge of absorption, by 0.7 eV on average, and was usually too wide.", "The remaining notes are on the crystal's structure and ground state.", "A real form can lie above another if it is made at high pressure or temperature. DFT can also misrank two forms, as r²SCAN puts rutile above anatase, and hcp Co above bcc.", "Without a U, the gap in r²SCAN+rVV10 of a compound with moments on an open d shell can be several times too narrow.", "r²SCAN+rVV10 can choose the wrong magnetic order, or give one to a crystal that really has none."], "caution": "Some of these results are doubtful; see the notes after them.", "structure": {"cell": {"a": 3.638, "c": 12.182}, "sites": [["Fe", "1a", 0, 0, 0], ["Ga", "2d", "1/3", "2/3", 0.2864], ["S", "2d", "1/3", "2/3", 0.1059], ["S", "2d", "1/3", "2/3", 0.6305]], "relaxed_in": "r²SCAN+rVV10", "starting_structure": "a measured one from the Crystallography Open Database"}, "values": {"refractive_index_at_long_wavelengths": 2.58, "electronic_permittivity": 6.66, "refractive_index_at_589_nm": 2.29, "refractive_index_at_589_nm_by_polarisation": {"across c": 2.07, "along c": 2.74}, "birefringence_at_long_wavelengths": 0.033, "birefringence_at_589_nm": 0.927, "abbe_number": null, "onset_of_direct_absorption_at_1_per_μm_eV": 1.9, "onset_above_band_gap_eV": 0.04, "onset_of_direct_absorption_at_10_per_μm_eV": 1.9, "efficiency_of_an_ideal_solar_cell_0.5_μm_thick_by_direct_absorption_percent": 23.6}, "ground_state": {"method": "r²SCAN+rVV10", "program": "dft", "energy_above_hull_meV_per_atom": 15, "magnetic_order": "antiferromagnetic"}, "notes_on_the_results": {"notes": ["Every transition is moved up by 1.15 eV, which makes the least direct gap 1.90 eV, as in HSE06. The band gap in HSE06 is 1.86 eV, and without phonons nothing is absorbed between the two.", "The transition across r²SCAN+rVV10's least direct gap is weak: its Kane energy 2|p|²/m is 0.02 eV, as a mean over polarisations (0.01 across c and 0.03 along c). The first transition at that point whose mean Kane energy is 1 eV or more lies 3.00 eV higher. But absorption is strong just above that gap, so the transition across the least direct gap doesn't describe the edge.", "Up to 9 eV, the mean ε₂, smoothed, has peaks of 4.0 at 2.0 eV, 2.1 at 2.9 eV, 13 at 7.0 eV and 7.9 at 8.5 eV.", "Light of 589 nm lies above the direct gap, so the index there is the real part of a complex one, which we haven't tested and which can change fast with the wavelength. The mean index doesn't rise from 656 nm to 486, where it is 3.67 and 2.76, so it has no Abbe number.", "Sunlight (AM1.5G) offers 18.1 mA/cm² above the band gap of 1.86 eV, of which a film 500 nm thick on a mirror, with no reflection at its front, absorbs 16.5. With only the radiative loss of a perfect absorber with that gap, a film's efficiency would be 23.6%. That is as uncertain as the absorption near the edge.", "The shift exceeds the gap that it corrects, so the strength of the absorption near the edge is uncertain. Where that absorption is strong, the index is uncertain too, even at long wavelengths. In a magnet one shift for all transitions is crude, and those within an ion's own shell, which colour many such crystals, are missing. Its magnetic order, with its orbitals, has less symmetry than the given structure, and so adds to any difference between polarisations. Domains, or warmth, would average that part out. Local fields would lower the index and the absorption most for light polarised perpendicular to its layers. In our tests on four layered semiconductors, that index less the one within the layers was 0.2 to 0.6 too high, so a large birefringence may be half the real one, and a small one many times too small or of the wrong sign.", "The order of its spins splits polarisations that the given structure makes alike, so the spread of the onsets is unsure, and the birefringence may owe something to that order.", "The remaining notes are on the crystal's structure and ground state.", "The crystal lies 15 meV per atom above another structure of this formula, one built by analogy with a form of MnGa₂S₄, in space group I-4.", "In its magnetic order, a distortion shifts atoms by up to 0.07 Å, which is averaged out in the structure that is given."]}, "run_times": {"this_property": ["HSE06 single point with band energies (28 atoms, 18 k-points, bands at 4 k-points, spin-polarised): 61 min on 16 vCPUs (AMD EPYC).", "r²SCAN+rVV10 single point with independent-particle optics, 2 runs (28 atoms, 144 k-points, spin-polarised): 4.5 min (1 k-point for the optics, 59 empty bands) and 50 min (128 empty bands) on 16 vCPUs.", "Together these used 31 vCPU-hours."]}}